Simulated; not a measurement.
{"material": "amorphous In₆₀Ge₂₆Sn₁₄ oxide", "nominal_atomic_percent": {"Ge": 9.63, "In": 22.22, "O": 62.96, "Sn": 5.19}, "how_its_cells_were_made": "The learned potential PET-MAD-S 1.6 cooled 6 melts of about 99 atoms (starting temperature 3300 to 3800 K) at 73 to 83 K/ps, with its pressure corrected to DFT's, to 45% of their starting temperature, and then to 300 K in a few ps. VASP, in r²SCAN+rVV10 without spin, then relaxed each glass's atoms and volume at 0 K. Springs kept the hot anions from pairing. So fast a quench leaves more disorder than a real glass has, and the composition may really crystallise or unmix.", "cell": "Number 6 of 6. One cell's values scatter about the glass's.", "atoms_in_the_cell": {"Ge": 9, "In": 22, "O": 61, "Sn": 5}, "structure": {"method": "A learned potential's quench, last relaxed in r²SCAN+rVV10 by our DFT code.", "cubic_cell_side_angstrom": 10.759, "positions_angstrom": {"Ge": [[8.19, 4.96, 1.51], [6.61, 0.27, 10.5], [0.17, 1.17, 6.24], [1.61, 9.26, 7.77], [3.6, 3.36, 9.55], [5.89, 5.16, 3.08], [1.21, 8.13, 4.48], [8.93, 5.36, 9.41], [9.98, 7.05, 6.84]], "In": [[0.47, 3.56, 8.63], [6.96, 7.45, 7.58], [7.51, 10.25, 2.8], [3.46, 0.48, 6.32], [1.27, 1.56, 3.13], [1.64, 6.3, 10.08], [3.39, 3.79, 2.12], [7.23, 0.16, 6.56], [8.93, 2.62, 3.72], [4.27, 9.02, 9.67], [3.77, 10.63, 2.33], [3.4, 6.93, 7.04], [6.91, 2.9, 9.51], [10.71, 9.07, 1.53], [5.41, 1.79, 4.42], [7.89, 8.11, 0.28], [9.55, 10.09, 8.74], [5.41, 8.58, 4.61], [0.49, 5.0, 2.49], [8.48, 7.31, 4.06], [1.24, 4.42, 5.6], [4.78, 4.19, 6.77]], "O": [[0.41, 5.74, 6.99], [1.01, 2.65, 6.8], [4.0, 8.62, 3.02], [2.26, 7.71, 8.65], [9.63, 3.79, 5.31], [3.13, 5.19, 5.99], [2.35, 4.49, 9.0], [9.39, 5.77, 2.67], [5.72, 10.42, 9.16], [6.61, 4.56, 5.99], [4.18, 2.36, 5.99], [7.43, 9.22, 4.6], [6.31, 7.65, 9.67], [1.41, 7.74, 0.9], [0.95, 10.28, 9.15], [2.06, 5.23, 1.19], [10.54, 1.24, 4.54], [4.72, 5.89, 8.32], [5.06, 3.57, 3.38], [1.68, 6.67, 3.56], [3.18, 10.13, 0.39], [10.39, 7.6, 5.04], [8.35, 0.78, 10.09], [8.5, 3.58, 0.35], [2.86, 1.82, 9.31], [1.41, 10.71, 6.48], [3.95, 7.18, 0.12], [6.01, 1.81, 0.25], [6.64, 9.7, 0.91], [2.66, 1.87, 1.49], [7.5, 4.11, 2.96], [2.24, 8.33, 5.9], [8.69, 6.19, 0.27], [8.54, 1.14, 2.26], [5.33, 10.57, 5.64], [7.09, 4.99, 9.32], [0.22, 2.07, 10.06], [1.72, 3.71, 3.69], [7.19, 2.02, 7.66], [4.2, 5.73, 2.71], [0.37, 0.4, 1.29], [4.37, 4.18, 0.17], [9.62, 9.03, 10.5], [5.65, 0.44, 2.9], [9.12, 3.92, 8.25], [9.52, 0.81, 7.16], [7.49, 1.8, 5.06], [1.05, 9.41, 3.32], [8.36, 6.78, 6.11], [6.46, 6.67, 3.84], [10.66, 5.14, 9.9], [6.45, 5.6, 1.31], [5.01, 3.19, 8.57], [8.77, 8.53, 2.29], [10.68, 8.61, 7.49], [3.01, 0.78, 4.06], [5.24, 7.73, 6.45], [8.98, 6.86, 8.47], [10.45, 2.99, 2.19], [7.87, 9.36, 7.69], [3.34, 9.8, 7.89]], "Sn": [[1.79, 0.76, 10.57], [9.57, 1.83, 0.7], [8.08, 3.4, 6.52], [3.01, 7.14, 2.01], [5.41, 5.87, 10.21]]}}, "density": {"method": "The volume that VASP's r²SCAN+rVV10 gave after the learned potential's quench.", "known_error": "It was 4% from the measured density (root mean square) in 45 oxide glasses and dense films.", "g_per_cm3": 6.33}, "thermal_conductivity": {"method": "Calculated by the harmonic theory of Allen and Feldman, in r²SCAN+rVV10 without spin, by our plane-wave PAW DFT code. That relaxed the cell's atoms again at its volume, to 0.003 eV/Å, and found its force constants by perturbation theory, at 500 eV and Γ. They were interpolated to 4×4×4 wavevectors, with the long-ranged forces of the Born charges. A mode's diffusivity sums its couplings to the others by the heat flux, and we gave that sum's delta function a Gaussian's standard deviation of 1.1 meV, which is four spacings of the lower half of the modes. The modes have Bose–Einstein statistics, and the structure is frozen at every temperature. Anharmonicity, the long free paths of sound waves, any electrons' heat and a film's interfaces are left out.", "known_error": "It usually reads low, and it failed its check on films. For about 55 bulk oxide glasses at room temperature, it gave a median 0.8 of the measured value, and 0.65 to 1.1 for eight in ten. About a quarter of those were measured as diffusivities, which we multiplied by our own heat capacities. For 19 oxide and nitride films the median was 0.8 too, but that range was 0.5 to 1.6, and it predicted the changes between one laboratory's films no better than assuming none. In–Zn and In–Ga–Zn oxides read 0.45 to 0.75, and no oxide of Hf or Zr could be checked. Other temperatures are nearly unchecked, and the cold values can be much lower still, as Si₃N₄'s was at 100 K.", "at_300_k_w_per_m_k": 0.739, "along_x_y_and_z_at_300_k_w_per_m_k": [0.791, 0.712, 0.713], "by_temperature_w_per_m_k": {"100 K": 0.431, "150 K": 0.555, "200 K": 0.639, "250 K": 0.698, "300 K": 0.739, "400 K": 0.789, "500 K": 0.817, "600 K": 0.833}}, "dielectric_response": {"method": "Perturbation theory in r²SCAN+rVV10 by our DFT code, on a shifted 2×2×2 mesh, with the ions' part from the harmonic modes at Γ. One soft mode can dominate that part in a cell.", "known_error": "These weren't themselves checked against measurements. In 356 oxide cells both constants were a median 2% above those of a method in VASP, whose static constant erred by about 25% against measured oxides. That one was 1.6 to 1.8 times too high for five of nine films with much La or Zr, and only 0.4 to 0.6 of the four highest measured constants, those of Nb₂O₅, SrTa₂O₆, LaLuO₃ and a bismuth borate.", "electronic_dielectric_constant": 4.15, "static_dielectric_constant": 14.6, "mean_born_charges_e": {"Ge": 3.62, "In": 3.31, "O": -2.06, "Sn": 4.06}}, "run_times": ["r²SCAN+rVV10 relaxation, perturbation theory with a field and Allen–Feldman sums in our DFT code (97 atoms): 600 s on 16 vCPUs (AMD EPYC)."]}